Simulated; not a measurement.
{"formula": "Li3GaN2", "space_group": "Ia-3", "property": "dielectric response", "method": {"name": "r²SCAN perturbation theory, at 0 K", "program": "dft", "known_error": "In our tests against measurements, in r²SCAN, electronic permittivities of main-group and closed-shell compounds were typically 4% too high (65 crystals), and static ones under 20 were 4% off (85, mostly measured at room temperature)."}, "notes": ["The indices and the reflectance, at normal incidence, hold well below the gap and above the vibrations, and the polarisability is by Clausius and Mossotti's relation.", "Tensors have x along a and y in the plane of a and b, and a Born tensor is that of the atom at its site's listed position, with a row for each direction of the field. An element's sites are numbered in the structure's order.", "The listed frequencies are harmonic, at Γ and transverse, with each degenerate set given once. Stability away from Γ wasn't calculated.", "The remaining notes are on the crystal's structure and ground state.", "The gap in r²SCAN is typically 20 to 30% too narrow, by our tests."], "caution": "Some of these results are doubtful; see the notes after them.", "structure": {"cell": {"a": 9.559}, "sites": [["Li", "48e", 0.1147, 0.1464, 0.3776], ["Ga", "16c", 0.118, 0.118, 0.118], ["N", "8a", 0, 0, 0], ["N", "24d", 0.2274, 0, 0.25]], "relaxed_in": "r²SCAN", "starting_structure": "a measured one from the Crystallography Open Database"}, "values": {"static_permittivity": 10.7, "electronic_permittivity": 4.75, "ionic_permittivity": 5.99, "refractive_index": 2.18, "principal_refractive_indices": [2.179, 2.179, 2.179], "birefringence": 0.0, "reflectance_below_the_gap": 0.138, "electronic_polarisability_Å3_per_formula_unit": 7.24, "static_permittivity_tensor": [[10.7, 0, 0], [0, 10.7, 0], [0, 0, 10.7]], "electronic_permittivity_tensor": [[4.75, 0, 0], [0, 4.75, 0], [0, 0, 4.75]], "born_charges_e": [{"site": "Li", "mean": 0.87, "tensor": [[0.75, 0.06, 0.1], [0.06, 0.91, 0.05], [0.1, -0.06, 0.94]]}, {"site": "Ga", "mean": 2.52, "tensor": [[2.52, 0.33, -0.21], [-0.21, 2.52, 0.33], [0.33, -0.21, 2.52]]}, {"site": "N1", "mean": -2.58, "tensor": [[-2.58, -0.59, -0.37], [-0.37, -2.58, -0.59], [-0.59, -0.37, -2.58]]}, {"site": "N2", "mean": -2.56, "tensor": [[-2.42, 0, 0], [0, -2.52, 0.3], [0, 0.63, -2.74]]}], "infrared_active_frequencies_cm-1": [158, 170, 293, 298, 327, 349, 377, 396, 406, 439, 464, 482, 516, 542, 552, 568, 606, 613, 729], "permittivity_that_each_adds": [0.01, 0.11, 0.0, 0.56, 0.0, 0.01, 0.08, 0.92, 0.61, 0.0, 2.27, 0.19, 0.17, 0.01, 0.2, 0.48, 0.25, 0.0, 0.12], "other_optical_frequencies_cm-1": [149, 159, 187, 189, 192, 200, 202, 293, 299, 305, 317, 325, 338, 342, 364, 379, 400, 421, 446, 447, 462, 464, 475, 492, 503, 503, 515, 521, 532, 544, 564, 583, 595, 615, 618, 635, 653, 691, 760], "highest_polar_longitudinal_frequency_cm-1": 765}, "ground_state": {"method": "r²SCAN", "program": "dft", "energy_above_hull_meV_per_atom": 0, "magnetic_order": "none"}, "notes_on_the_results": {"notes": ["The k-mesh may be coarse for the vibrations. It wasn't refined further, since a small error in their forces would change the static permittivity by under 4%.", "Of the 5.99 that the ions add to the mean permittivity, 2.27 comes from the vibration at 464 cm⁻¹ (kinetic energy 65% Li and 33% N), 0.92 from that at 396 cm⁻¹ (72% N and 25% Li) and 0.61 from that at 406 cm⁻¹ (62% N and 38% Li). The lowest vibration that adds 0.1 or more is at 170 cm⁻¹ (76% Ga and 18% Li), and adds 0.11. The polar vibrations' mean frequency, weighted by what each adds and taken over inverse squares, is 410 cm⁻¹.", "The lowest optical vibration's kinetic energy is 74% Ga and 19% Li, and the highest one's 82% N and 15% Li.", "The structure's symmetry forbids piezoelectricity."]}, "run_times": {"this_property": ["r²SCAN DFPT Γ-point phonons, permittivity and Born charges with their ground state (48 atoms, 3×3×3 k-mesh, further k-points of its own for the field's response): 69 s on 16 vCPUs (AMD EPYC)."]}}